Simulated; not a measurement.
{"formula": "Fr2Mn3S4", "space_group": "Ibam", "property": "band gap", "method": {"name": "HSE06, without phonons or spin–orbit coupling, but for the values that name the coupling", "program": "dft", "known_error": "In our tests on eight chalcogenides of divalent manganese, HSE06 missed the measured gap by 0.3 eV on average, and was about 1 eV too narrow in the one oxide."}, "notes": ["Excitations within a partly filled d shell can absorb light far below this gap.", "That is with the moments along c, and is only an estimate, since a magnet's band edges may be other states in the two methods.", "Coordinates of k are in the reciprocal axes of the conventional cell.", "The remaining notes are on the crystal's structure and ground state.", "Nearly all the compounds of Fr from which the hull is built are copies of like elements' compounds, so a missing competing phase is likelier than usual.", "r²SCAN+rVV10 can choose the wrong magnetic order, or give one to a crystal that really has none."], "values": {"band_gap_eV": 3.45, "gap_type": "indirect", "valence_top_at": "Γ", "conduction_bottom_at": "zone-boundary point k = (0, 0, 1)", "least_direct_gap_eV": 3.51, "least_direct_gap_at": "Γ", "band_gap_with_spin_orbit_eV": 3.45}, "structure": {"cell": {"a": 5.844, "b": 11.468, "c": 14.295}, "sites": [["Fr", "8j", 0.2356, 0.3792, 0], ["Mn", "4a", 0, 0, 0.25], ["Mn", "8g", 0, 0.2619, 0.25], ["S", "16k", 0.2264, 0.1329, 0.157]], "relaxed_in": "r²SCAN+rVV10", "starting_structure": "a guess, made by putting other elements into another crystal's structure, with its cell estimated from like compounds, by learned potentials and a fit to DFT's volumes"}, "ground_state": {"method": "r²SCAN+rVV10", "program": "dft", "energy_above_hull_meV_per_atom": 0, "band_gap_eV": 2.27, "band_gap_with_spin_orbit_eV": 2.27, "magnetic_order": "antiferromagnetic"}, "notes_on_the_results": {"notes": ["Spin–orbit coupling doesn't change the gap in r²SCAN+rVV10 on this structure, and so is taken not to change HSE06's."]}, "run_times": {"this_property": ["HSE06 single point with band energies (18 atoms, 16 k-points, bands at 1 k-point, spin-polarised): 33 s on 32 vCPUs (Intel Xeon)."]}}